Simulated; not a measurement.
{"formula": "CuAlO2", "space_group": "P6_3/mmc", "property": "point defect", "of": {"defect": "Mg on Al's site"}, "method": {"name": "r²SCAN supercell at one k-point, searched from several starting structures in PBEsol, corrected for its size, and set against HSE06's band edges", "program": "VASP 6.6.1, with our DFT code for the band edges and the permittivity, and pydefect 0.10.1 for the correction", "known_error": "Twenty-four acceptors' levels were 0.26 eV from measured ones on average, and mostly too deep; formation energies were 0.5 eV off for Schottky and Frenkel pairs, nearly all in halides, and a like calculation of neutral oxygen vacancies was 0.8 eV off."}, "notes": ["Charges from +1 to −1 were calculated, in a supercell of 96 atoms whose images lie 9.9 Å apart. There, at one mean-value k-point, away from Γ, VASP relaxed eight defect structures with PBEsol, and then, with r²SCAN, the best at each charge that the defect held. A relaxation stops, often at its first step in the second functional, once it is predicted to gain under 4 meV more in the first or 8 meV in the second, and that gain is counted. One that runs out of steps may have up to 50 meV left. The size correction (after Kumagai and Oba) uses a static permittivity of 6.7 to 10.2 by axis.", "The remaining notes are on the crystal's structure and ground state.", "r²SCAN puts Cu's and Ag's filled d levels too high, so such a compound's gap is typically 0.8 to 1.5 eV too narrow, and can close."], "caution": "Some of these results are doubtful; see the notes after them.", "values": {"host_band_gap_eV": 3.49, "stable_charges": [0, -1], "further_charges_may_be_stable": true, "transition_levels": [{"charges": "0/-1", "above_valence_band_eV": null, "below_conduction_band_eV": null}], "formation_energy_with_fermi_level_at_valence_band_top_eV": {"0": null, "-1": 1.31}, "formation_energy_with_fermi_level_in_mid_gap_eV": -0.43, "growth_for_these_energies": {"favours_the_defect": "most", "chemical_potentials_from_elements_at_0_K_eV": {"Mg": -4.48, "Al": -6.07}, "in_equilibrium_with": ["elemental Cu", "solid CuO from the Materials Project", "solid MgAl₂O₄ from the Materials Project"]}}, "structure": {"cell": {"a": 2.845, "c": 11.295}, "sites": [["Cu", "2c", "1/3", "2/3", 0.25], ["Al", "2a", 0, 0, 0], ["O", "4f", "1/3", "2/3", 0.0853]], "relaxed_in": "r²SCAN", "starting_structure": "a measured one from the Crystallography Open Database"}, "ground_state": {"method": "r²SCAN", "program": "our DFT code", "energy_above_hull_meV_per_atom": 0, "magnetic_order": "none"}, "notes_on_the_results": {"notes": ["Aligned by the mean electrostatic potential, HSE06's valence-band top lies 0.86 eV below r²SCAN's, and its conduction-band bottom 0.35 eV above r²SCAN's, whose gap is 2.28 eV with the supercell's settings. Unless it is said below, a deep level stays put while those edges move, so its depth changes by that edge's shift.", "The level (0/−1) isn't settled: at a charge of 0, the search for a trapped hole found only one that has at most a quarter of its orbital on any one atom, and whose depth this method can't give. Such a carrier can still be a small polaron that one atom shares with its neighbours. By r²SCAN or r²SCAN+rVV10, with the self-interaction taken out, most that we examined had over two thirds of their orbital on seven atoms. It isn't known whether the defect can turn positive.", "At a charge of −1, it has 6 O at 2.01 Å, where Al had 6 O at 1.90 Å.", "These further numbers aren't settled. At a charge of 0 the search for a trapped hole found one that is bound by 0.50 eV, but only 22% of it lies on its leading atom. The distortion that traps the hole costs 0.24 eV, so that its light would peak at 2.75 eV.", "These numbers aren't settled, and are only for information. With the Fermi level at the valence-band top, the formation energy came out at 1.06 eV or less at a charge of 0. A bound isn't a run's energy, but that of the next charge with a weakly bound carrier added.", "O₂ is taken as no richer than at 1000 K and 1 bar, and all else is at 0 K. With the Fermi level less than 2.18 eV below the conduction-band bottom its energy is below zero, so it would form until it had pushed the Fermi level back.", "Only the nearest neighbours are listed, so longer bonds may be left out. HSE06 often makes so wide a gap too narrow, by a few tenths of an eV or, in the widest, by over 2 eV, so levels may lie further from one edge or both than is given, and one just inside the true gap may be missed. The edges' error also passes into the formation energies of charged states, and of those with a shallow or localised carrier."]}, "run_times": {"this_property": ["Our DFT code, r²SCAN single point (8 atoms, 128 k-points): 3 s on 4 vCPUs (AMD EPYC 9R45).", "Our DFT code, HSE06 single point with band energies (8 atoms, 128 k-points, bands at 4 k-points): 19 s on 16 vCPUs (Intel Xeon).", "Our DFT code, r²SCAN single point with band energies (8 atoms, 300 k-points, bands at 4 k-points): 5 s on 4 vCPUs (Intel Xeon 6975P-C).", "Our DFT code, r²SCAN DFPT Γ-point phonons, permittivity and Born charges with their ground state (8 atoms, 300 k-points, further k-points of its own for the field's response): 28 s on 4 vCPUs (AMD EPYC 9R45).", "pydefect, finite-size charge corrections, 10 runs: 2 to 3 s each on 4 vCPUs (AMD EPYC), summing to 24 s.", "Its runs, timed or not, include those on the perfect crystal, and any on an element, but not those behind its hull of competing phases."]}}